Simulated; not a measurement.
{"formula": "Zn3B7O13Cl", "space_group": "R3c", "property": "electronic permittivity and Born charges", "method": {"name": "HSE06 perturbation theory, with the ions held, on the structure from r²SCAN", "program": "dft", "known_error": "In our tests of HSE06 on 19 crystals without moments, the electronic permittivity was typically 2% from the measured one, and at worst 35% too low."}, "notes": ["The indices and the reflectance, at normal incidence, hold well below the gap and above the vibrations, and the polarisability is by Clausius and Mossotti's relation. A single permittivity is a mean over directions, and the single index and the reflectance follow from the mean electronic permittivity. The principal indices are listed lowest first, and the birefringence is their spread.", "Tensors have x along a and y in the plane of a and b, and a Born tensor is that of the atom at its site's listed position, with a row for each direction of the field. An element's sites are numbered in the structure's order.", "The structure's stability wasn't tested in HSE06.", "The remaining notes are on the crystal's structure and ground state.", "The gap in r²SCAN is typically 20 to 30% too narrow, by our tests."], "values": {"electronic_permittivity": 3.0, "refractive_index": 1.73, "principal_refractive_indices": [1.707, 1.746, 1.746], "birefringence": 0.039, "reflectance_below_the_gap": 0.072, "electronic_polarisability_Å3_per_formula_unit": 21.1, "electronic_permittivity_tensor": [[3.05, 0, 0], [0, 3.05, 0], [0, 0, 2.92]], "born_charges_e": [{"site": "Zn", "mean": 2.35, "tensor": [[2.37, -0.08, 0.15], [-0.1, 2.46, 0.07], [0.21, 0.1, 2.21]]}, {"site": "B1", "mean": 2.38, "tensor": [[2.78, -0.05, 0], [0.05, 2.78, 0], [0, 0, 1.58]]}, {"site": "B2", "mean": 2.47, "tensor": [[2.57, 0.04, -0.07], [0.12, 2.34, 0.09], [0, -0.12, 2.5]]}, {"site": "B3", "mean": 2.43, "tensor": [[2.34, -0.03, -0.11], [-0.02, 2.6, 0.18], [0.01, 0.11, 2.37]]}, {"site": "O1", "mean": -1.88, "tensor": [[-2.13, -0.03, 0], [0.03, -2.13, 0], [0, 0, -1.39]]}, {"site": "O2", "mean": -1.77, "tensor": [[-1.65, 0.11, 0.36], [0.13, -2.51, 0.16], [0.39, 0.05, -1.15]]}, {"site": "O3", "mean": -1.76, "tensor": [[-2.11, -0.24, -0.24], [-0.18, -1.2, 0.11], [-0.24, 0.1, -1.97]]}, {"site": "O4", "mean": -1.76, "tensor": [[-1.31, -0.32, 0.38], [-0.23, -1.71, 0.11], [0.36, 0.03, -2.27]]}, {"site": "O5", "mean": -1.75, "tensor": [[-1.76, 0.07, 0.55], [0.16, -2.05, -0.21], [0.55, -0.18, -1.44]]}, {"site": "Cl", "mean": -1.1, "tensor": [[-1.19, 0, 0], [0, -1.19, 0], [0, 0, -0.92]]}]}, "structure": {"cell": {"a": 8.532, "c": 20.976}, "sites": [["Zn", "18b", 0.041, 0.5198, 0], ["B", "6a", 0, 0, 0.1094], ["B", "18b", 0.0042, 0.5017, 0.2564], ["B", "18b", 0.102, 0.2043, 0.4781], ["O", "6a", 0, 0, 0.4955], ["O", "18b", -0.0005, 0.16, 0.612], ["O", "18b", 0.023, 0.2213, 0.9187], ["O", "18b", 0.0261, 0.4373, 0.6947], ["O", "18b", 0.0704, 0.3755, 0.1371], ["Cl", "6a", 0, 0, 0.2747]], "relaxed_in": "r²SCAN", "starting_structure": "a calculated one from the Materials Project"}, "ground_state": {"method": "r²SCAN", "program": "dft", "energy_above_hull_meV_per_atom": 0, "magnetic_order": "none"}, "run_times": {"this_property": ["HSE06 single point (48 atoms, 9 k-points): 19 s on 16 vCPUs (AMD EPYC).", "HSE06 DFPT permittivity and Born charges with their ground state (48 atoms, 9 k-points, further k-points of its own for the field's response): 3.8 min on 16 vCPUs (Intel Xeon).", "Together these used 65 vCPU-minutes."]}}